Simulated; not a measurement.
{"title": "A matched pair for the selective deposition of Ga₂O₃: GaMe₃, with no inhibitor, on Mo(110) and on Al₂O₃", "precursor": "GaMe₃ [trimethylgallium]", "series": ["Selective deposition: each precursor, with no inhibitor, on two surfaces. The first is bare Mo(110), and the second is amorphous Al₂O₃ with 7.2 OH per nm²"], "method": "Plane-wave PAW DFT, on periodic slabs. Learned potentials quenched any glass and proposed the poses and paths, and r²SCAN+rVV10 refined the lowest, so it gives the structures, bond lengths and charges. The other functionals' energies are single points on those structures, with hybrids only where the slab has a gap. A lower pose or path may exist, and only a few sorts of first reaction were searched.", "known_errors": "Such calculations failed our test of whether they predict a measured selectivity. A kinetic rule, which we fixed beforehand, turned their energies into a call of growth on one surface, on the other, or with no selectivity. It was right for 22 of 50 published cases (44%), where always saying “no selectivity” is right for 25. Of the 25 selective cases it got 6 and had 3 backwards, and it called 9 of the other 25 selective. Where all the functionals agreed it was right for 19 of 38. On 24 further cases it got 11, as does that same guess. This tests the slabs, the energies and that rule together, and says nothing of any one energy's accuracy. The simpler comparisons of rates that are given here weren't tested themselves, and neither they nor the methods' agreement should be read as a forecast of whether or where a film grows. Each surface is one small, ideal patch, which is taken to stay as it is. A rate is that of the most reactive site that was found, however scarce, so a face with few such sites can seem as reactive as one with many. Steps, grain boundaries, dirt, later reactions, the precursor's decomposition in the gas and the growth of nuclei are left out, so a ratio of first steps' rates isn't a film's selectivity. This method's transition states missed our check against measurements: r²SCAN+rVV10 put 18 of 19, mostly of small molecules on silicon and metals, lower against the gas than experiments do, and was off by 0.38 eV on average (76% of their mean size, or 3.7 decades in a rate at 250 °C), and rev-vdW-DF2 by 0.30 eV (59%). A second check judged r²SCAN+rVV10's mean errors by pass marks that we fixed beforehand. Its measurements are mostly of small molecules, and its desorptions mostly of weakly bound ones, near 200 K. The 55 free-energy barriers to desorption from metals were 22% off, mostly too high, which passes, but is no better than guessing one value for all (rev-vdW-DF2 was 30% off, mostly too low, and misses). Without Au and Ag r²SCAN+rVV10's error is 32%, which would miss. The 31 on bare oxides and graphite were 18% off, which passes (rev-vdW-DF2 was 29% off, and misses). The 20 prefactors of desorption were 1.5 decades off, mostly too high, which only just passes, but is no better than guessing one value for all. The 16 free-energy barriers to a first reaction on metals were 26% off, mostly too low, which misses (rev-vdW-DF2 was 26% off, mostly too low, and misses). The 14 free-energy barriers to a layer's decomposition on metals were 51% off, mostly too high, which misses, and is no better than guessing one value for all (rev-vdW-DF2 was 50% off, and misses). The worst was four times too high, in a perfect layer that left its fragments no free site, and 3 more layers gave no value. The 10 chances that a precursor reacts at a collision were 4.2 decades off, too high in 8, which misses, and is no better than guessing one value for all (rev-vdW-DF2 was 4.0 decades off, too high in 8, and misses). About half of those references are our estimates from the dose that saturates a face, whereas the calculation is for its best site. The 12 chances that H₂ or CH₄ reacts at a collision with a metal were 1.6 decades off, too high in 12, which passes (rev-vdW-DF2 was 1.0 decades off, too high in 10, and passes). The 43 full layers' densities were 27% off, which misses. On metals the outcome was right for 42 of 43 molecules that react on heating, and 18 of 27 that leave whole, which misses. Another 5 of its slowest cases hadn't ended. No rate was checked for a precursor of Mo, Ru or Hf, on a native oxide, or for any precursor on a layer. The Al₂O₃ slab isn't in its lowest form. The values here count from the slab as it was prepared, unless they say otherwise.", "definitions": "Energies are electronic ones, in eV, with no zero-point term. A binding energy, a top and a reaction energy count from the surface and the molecule apart, and are negative where they lie lower. A reaction's top is its highest saddle, or what stands in for one, and its products may lie higher still. Its barrier is that top above the whole molecule's bound state, as it's given. No barrier was searched between that state and the gas or a path's start, so the desorption barrier is taken as the binding's size. A reaction's values are those of the site where its path was followed, and its product may lie lower at another. A table of the fastest reaction's rates takes each method's own fastest at each temperature. A star marks what is bound to the surface, and ·H a molecule or ligand that has taken up a hydrogen.", "rates": {"about": "Rates are by transition-state theory, from each named method's energies on r²SCAN+rVV10's structures, with a value for each temperature. The spread is the range of the methods' logarithms. rev-vdW-DF2 and optB88-vdW are close kin, so their agreement shows little. Gases are ideal, with their translation, rigid rotation, symmetry number and spin. Calculated vibrations are r²SCAN+rVV10's harmonic ones, of the whole molecule and of the surface's light atoms that it engages. A small imaginary one counts as real, and any under 50 cm⁻¹ is raised to that. Estimated vibrations come from a rule of ours, which turns a gas's rigid motions into soft vibrations and is fitted to calculated ones, so their prefactors are only typical ones. On 919 calculated states, most of them outside that fit, it misses the free energy's thermal part by 12% on average (about 13-fold in a rate at 280 °C), and by far more with bulky ligands, so it's shifted to match a like calculated state where there is one. Every site is taken to cover 0.2 nm², to match the calculated one, to ignore its neighbours and to trap each molecule that strikes it while it's empty. Desorption follows from that by detailed balance. “At once” marks a constant over kT/h, about 10¹³ s⁻¹, where this theory fails and no spread is given. A reaction's rate is how fast an unreacted site is converted for good, if that were its only reaction. A product can fall back until its by-product leaves, or until a further step uses it up, which is assumed to take a second. Only the time that a site spends unreacted is counted, so a rate can exceed that step's. A reaction with no barrier, whose product lies below the bound molecule, is taken straight from the gas, with no wait as that molecule, so its rate is an upper limit. An H atom that splits off an arriving molecule on a metal is assumed not to return. The rate includes the wait for a molecule, so it can't exceed the collisions, and methods that all reach that limit may still differ on the barrier. Tunnelling, other conformers and a weakly bound molecule's free gliding are left out, so the spread isn't the whole error. These are single steps on an ideal face, and not rates of growth.", "celsius": [150, 250, 350], "pressures_Pa": {"precursor": 10}}, "surfaces": {"Mo(110)": {"is": "bare Mo(110)", "work_function_eV": {"r²SCAN+rVV10": 4.74}}, "Al₂O₃": {"is": "amorphous Al₂O₃ with 7.2 OH per nm²", "note": "This is one patch of 1.1 nm² of one glass, whose sites differ from each other and from other patches'.", "slab's_band_edges_from_the_vacuum_eV": {"r²SCAN+rVV10": {"highest_filled": -6.72, "lowest_empty": -2.14}, "HSE06-D3(BJ)": {"highest_filled": -7.6, "lowest_empty": -1.92}}}}, "precursor_on_the_clean_surfaces": {"Mo(110)": {"cell": "1.12 nm², 64 atoms before the gas, 3×3 k-points and 510 eV", "doubts": ["Some of these results are doubtful; see the notes after them."], "whole_molecule": {"held_by": "3 bonds between its Ga and the face's Mo and 3 bonds between its C and the face's Mo", "shortest_distances_Å": {"its Ga to the face's Mo": 2.7, "its C to the face's Mo": 2.58}, "its_most_stretched_bond": "Ga–C, by 4%", "bader_charge_of_the_bound_molecule_e": -0.54, "binding_energy_eV": {"r²SCAN+rVV10": -1.99, "rev-vdW-DF2": -1.65, "optB88-vdW": -1.59, "spread": "0.40 eV (20%)"}, "vibrations": "calculated", "desorption": {"log10_prefactor_per_second_at_250_C": 19.2, "log10_rate_constant_per_second": {"r²SCAN+rVV10": [-4.3, 0.2, 3.2], "rev-vdW-DF2": [-0.3, 3.5, 6.0], "optB88-vdW": [0.5, 4.1, 6.5], "spread": [4.8, 3.9, 3.3]}}}, "fastest_reaction_by_r²SCAN+rVV10_at_250_C": {"equation": "GaMe₃ → GaMe₂* + Me*", "doubts": ["Some of these results are doubtful; see the notes after them."], "sort": "scission of its Ga–Me bond", "bader_charge_of_the_gas's_atoms_at_its_end_e": -0.86, "reaction_energy_eV": {"r²SCAN+rVV10": -2.89, "rev-vdW-DF2": -2.57, "optB88-vdW": -2.48, "spread": "0.41 eV (14%)"}, "vibrations": "calculated", "notes_on_the_results": {"doubts": ["No barrier was found on the path to its product, so its rate is an upper limit."]}}, "log10_rate_of_the_fastest_reaction_per_site_per_second": {"r²SCAN+rVV10": [4.4, 4.3, 4.3], "rev-vdW-DF2": [4.4, 4.3, 4.3], "optB88-vdW": [4.4, 4.3, 4.3], "spread": [0.0, 0.0, 0.0]}, "other_reactions": [{"equation": "GaMe₃ → C₃H₈Ga* + H*, by C–H scission", "r²SCAN+rVV10": {"top_eV": -1.5, "reaction_energy_eV": -2.44}}], "notes_on_the_results": {"doubts": ["The search for poses also met a reacted state (GaMe₃ → GaCH₃* + CH₃* + CH₃*) at about -3.8 eV in r²SCAN+rVV10, below the bound molecule and every product on the surface that is given. No path to it is given, so the molecule may be held more firmly than these values and rates suggest."]}}, "Al₂O₃": {"cell": "1.11 nm², 111 atoms before the gas, 1×1 k-points and 540 eV", "doubts": ["Some of these results are doubtful; see the notes after them."], "whole_molecule": {"held_by": "1 bond between its Ga and the face's O", "shortest_distances_Å": {"its Ga to the face's O": 2.06}, "bader_charge_of_the_bound_molecule_e": -0.04, "binding_energy_eV": {"r²SCAN+rVV10": -1.35, "rev-vdW-DF2": -1.08, "optB88-vdW": -1.25, "HSE06-D3(BJ)": -1.38, "ωB97M-V": -1.34, "spread": "0.30 eV (22%)"}, "vibrations": "calculated", "desorption": {"log10_prefactor_per_second_at_250_C": 18.4, "log10_rate_constant_per_second": {"r²SCAN+rVV10": [3.8, 6.6, 8.5], "rev-vdW-DF2": [7.1, 9.3, 10.7], "optB88-vdW": [5.1, 7.6, 9.4], "HSE06-D3(BJ)": [3.5, 6.4, 8.3], "ωB97M-V": [4.0, 6.7, 8.6], "spread": [3.6, 2.9, 2.4]}}}, "fastest_reaction_by_r²SCAN+rVV10_at_250_C": {"equation": "O–H* + GaMe₃ → O–GaMe₂* + CH₄", "sort": "exchange of its Me with the face's O–H", "lengths_at_its_top_Å": {"O–H, parting": 1.25, "Ga–C, parting": 2.16, "H–C, forming": 1.39, "Ga–O, forming": 3.0}, "barrier_eV": {"r²SCAN+rVV10": 0.45, "rev-vdW-DF2": 0.41, "optB88-vdW": 0.4, "HSE06-D3(BJ)": 0.59, "ωB97M-V": 0.62, "spread": "0.22 eV (49%)"}, "top_eV": {"r²SCAN+rVV10": -0.9, "rev-vdW-DF2": -0.67, "optB88-vdW": -0.85, "HSE06-D3(BJ)": -0.79, "ωB97M-V": -0.73, "spread": "0.23 eV (26%)"}, "reaction_energy_with_the_by_product_in_the_gas_eV": {"r²SCAN+rVV10": -2.35, "rev-vdW-DF2": -2.09, "optB88-vdW": -2.29, "HSE06-D3(BJ)": -2.31, "ωB97M-V": -2.32, "spread": "0.26 eV (11%)"}, "desorption_barrier_of_the_by_product_eV": {"r²SCAN+rVV10": 0.18, "rev-vdW-DF2": 0.18, "optB88-vdW": 0.26, "HSE06-D3(BJ)": 0.23, "ωB97M-V": 0.2, "spread": "0.08 eV (44%)"}, "vibrations": "calculated", "log10_prefactor_per_second_at_250_C": 12.9}, "log10_rate_of_the_fastest_reaction_per_site_per_second": {"r²SCAN+rVV10": [4.4, 4.3, 4.3], "rev-vdW-DF2": [4.4, 4.3, 3.9], "optB88-vdW": [4.4, 4.3, 4.3], "HSE06-D3(BJ)": [4.4, 4.3, 4.2], "ωB97M-V": [4.4, 4.3, 4.1], "spread": [0.0, 0.0, 0.4]}, "other_reactions": [{"equation": "GaMe₃ → GaMe₂* + Me*", "r²SCAN+rVV10": {"top_eV": 0.28, "reaction_energy_eV": -0.67}, "notes_on_the_results": {"doubts": ["At 250 °C its product mostly falls back."]}}], "notes_on_the_results": {"doubts": ["One of the face's protons moved to, or well towards, another atom under the bound molecule. The binding includes that, and no barrier to it was searched for."]}}}, "comparison": {"about": "These are calculated steps on ideal slabs, and no forecast of whether or where a film grows, even where the methods agree. A rule that we built on such steps called 22 of 50 published cases of selective deposition rightly (44%), where always saying “no selectivity” gets 25. What follows comes from the same states as the rates above. The precursor's uptake is how often an empty site gains it for at least a second. Where the bound molecule stays that long, every collision is assumed to count, less any that a calculated saddle before that state turns back. Otherwise it's the collisions times the chance of its likeliest reaction that leaves its central atom there. It has a range where a product can fall back or carry that atom off, or where the whole molecule, if it ignored its neighbours, would fill most sites but leaves within a second, as the further step that uses that state up takes a second or no time. Where r²SCAN+rVV10 has a by-product leave within that second, its calculated exit is the further step, and gives no range.", "log10_of_the_precursor's_uptake_on_Mo(110)_over_that_on_Al₂O₃": {"r²SCAN+rVV10": [0.0, 0.0, 0.0], "rev-vdW-DF2": [0.0, 0.0, 0.3], "optB88-vdW": [0.0, 0.0, 0.0], "spread": [0.0, 0.0, 0.3]}, "at_250_C": "By r²SCAN+rVV10, on Mo(110) the precursor is taken up by reacting (GaMe₃ → GaMe₂* + Me*), at about 10^4 s⁻¹. On Mo(110) DFT didn't search for a barrier on the way to that path's start, so the rate may be too high. On Al₂O₃ the precursor is taken up by reacting (O–H* + GaMe₃ → O–GaMe₂* + CH₄), at about 10^4 s⁻¹. Its calculated uptake is within tenfold on the two by all 3 methods. It's over 1 s⁻¹ on both by all 3 methods."}, "run_times": {"about": "Measured hours of all the calculations that this pair draws on, most of which other records share. A card is a GPU.", "programs": ["dft", "dft", "PET-MAD-S 1.6.0", "simple-dftd3 1.7"], "r²SCAN+rVV10": {"core_hours": 196.56}, "rev-vdW-DF2": {"core_hours": 13.81}, "optB88-vdW": {"core_hours": 17.33}, "HSE06-D3(BJ)": {"core_hours": 17.9}, "ωB97M-V": {"core_hours": 29.9, "card_hours": 0.01}, "searches, and other runs": {"core_hours": 99.43, "card_hours": 0.07}}}